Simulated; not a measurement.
{"material": "amorphous Hf₄₆Al₂₆La₁₅Zr₁₃ oxide", "nominal_atomic_percent": {"Al": 9.3, "Hf": 16.46, "La": 5.37, "O": 64.22, "Zr": 4.65}, "how_its_cells_were_made": "The learned potential PET-MAD-S 1.6 cooled 6 melts of about 100 atoms (starting temperature 4000 to 4500 K) at 88 to 99 K/ps, with its pressure corrected to DFT's, to 45% of their starting temperature, and then to 300 K in a few ps. VASP, in r²SCAN+rVV10 without spin, then relaxed each glass's atoms and volume at 0 K. Springs kept the hot anions from pairing. So fast a quench leaves more disorder than a real glass has, and the composition may really crystallise or unmix.", "cell": "Number 2 of 6. One cell's values scatter about the glass's.", "atoms_in_the_cell": {"Al": 10, "Hf": 17, "La": 6, "O": 66, "Zr": 4}, "structure": {"method": "A learned potential's quench, last relaxed in r²SCAN+rVV10 by our DFT code.", "cubic_cell_side_angstrom": 10.935, "positions_angstrom": {"Al": [[5.84, 4.28, 2.19], [9.11, 0.21, 2.26], [10.45, 2.07, 7.93], [4.28, 9.54, 0.72], [2.43, 6.53, 7.76], [6.45, 4.02, 9.85], [3.46, 0.15, 4.81], [0.71, 4.78, 2.19], [1.42, 1.34, 6.08], [9.13, 0.04, 9.9]], "Hf": [[6.88, 1.0, 8.03], [7.36, 8.73, 8.95], [1.56, 10.37, 2.55], [0.76, 4.93, 5.66], [3.75, 9.16, 8.29], [10.27, 2.38, 4.3], [6.57, 0.96, 0.57], [1.62, 1.0, 9.77], [10.68, 8.9, 8.66], [6.89, 7.97, 3.11], [9.29, 5.11, 8.13], [5.95, 9.46, 5.8], [5.32, 6.79, 0.54], [5.63, 5.96, 7.17], [1.5, 8.87, 5.79], [9.43, 10.51, 5.9], [8.64, 7.51, 6.21]], "La": [[10.41, 7.67, 3.21], [3.67, 6.23, 3.85], [3.29, 2.47, 1.58], [3.83, 3.08, 7.37], [6.85, 1.55, 4.08], [9.3, 6.58, 0.06]], "O": [[10.0, 4.5, 1.31], [2.86, 2.68, 9.79], [10.26, 8.57, 5.35], [4.2, 8.39, 10.25], [10.28, 3.68, 7.23], [3.17, 0.57, 3.05], [10.73, 5.34, 9.48], [7.35, 10.88, 2.19], [6.48, 2.26, 9.82], [5.21, 10.87, 4.64], [8.93, 1.2, 8.43], [10.47, 1.3, 6.16], [2.56, 9.29, 1.15], [1.69, 8.62, 3.7], [9.03, 9.16, 10.01], [5.52, 8.6, 1.61], [6.09, 6.22, 2.39], [3.46, 9.56, 6.15], [5.9, 2.27, 7.0], [0.35, 10.01, 7.0], [2.46, 6.14, 9.62], [0.02, 2.58, 9.8], [9.21, 2.08, 2.53], [8.07, 4.62, 9.59], [9.09, 7.18, 8.4], [7.63, 5.42, 6.72], [4.75, 0.25, 0.53], [5.82, 4.75, 0.41], [1.65, 4.19, 0.73], [8.23, 6.68, 4.33], [1.3, 1.69, 7.82], [9.05, 0.93, 0.46], [6.72, 7.81, 7.1], [8.5, 7.85, 1.92], [0.63, 6.55, 1.51], [2.93, 10.62, 9.22], [6.82, 7.27, 10.14], [0.69, 2.91, 2.67], [8.81, 9.32, 7.47], [1.17, 2.96, 5.29], [1.31, 1.03, 0.88], [1.96, 4.78, 7.52], [4.12, 7.17, 7.71], [7.44, 0.18, 6.24], [10.54, 10.05, 2.22], [1.77, 8.23, 7.99], [5.65, 9.99, 7.9], [6.85, 4.0, 3.62], [8.47, 2.7, 5.25], [1.39, 5.43, 3.74], [1.93, 6.78, 5.93], [5.38, 7.91, 4.59], [7.71, 9.05, 4.82], [5.37, 4.68, 8.62], [4.17, 4.19, 2.79], [10.88, 10.74, 9.5], [1.49, 10.89, 4.82], [5.96, 2.45, 1.75], [10.09, 4.43, 4.25], [0.35, 7.95, 10.29], [10.12, 6.08, 6.3], [4.58, 5.03, 5.87], [3.22, 1.4, 5.97], [3.52, 6.57, 1.37], [9.3, 0.33, 4.09], [7.2, 10.69, 9.79]], "Zr": [[1.49, 4.29, 9.67], [8.18, 4.65, 4.86], [2.02, 7.38, 0.27], [10.46, 2.58, 0.97]]}}, "density": {"method": "The volume that VASP's r²SCAN+rVV10 gave after the learned potential's quench.", "known_error": "It was 4% from the measured density (root mean square) in 45 oxide glasses and dense films.", "g_per_cm3": 7.06}, "thermal_conductivity": {"method": "Calculated by the harmonic theory of Allen and Feldman, in r²SCAN+rVV10 without spin, by our plane-wave PAW DFT code. That relaxed the cell's atoms again at its volume, to 0.003 eV/Å, and found its force constants by perturbation theory, at 500 eV and Γ. They were interpolated to 4×4×4 wavevectors, with the long-ranged forces of the Born charges. A mode's diffusivity sums its couplings to the others by the heat flux, and we gave that sum's delta function a Gaussian's standard deviation of 1.1 meV, which is four spacings of the lower half of the modes. The modes have Bose–Einstein statistics, and the structure is frozen at every temperature. Anharmonicity, the long free paths of sound waves, any electrons' heat and a film's interfaces are left out.", "known_error": "It usually reads low, and it failed its check on films. For about 55 bulk oxide glasses at room temperature, it gave a median 0.8 of the measured value, and 0.65 to 1.1 for eight in ten. About a quarter of those were measured as diffusivities, which we multiplied by our own heat capacities. For 19 oxide and nitride films the median was 0.8 too, but that range was 0.5 to 1.6, and it predicted the changes between one laboratory's films no better than assuming none. In–Zn and In–Ga–Zn oxides read 0.45 to 0.75, and no oxide of Hf or Zr could be checked. Other temperatures are nearly unchecked, and the cold values can be much lower still, as Si₃N₄'s was at 100 K.", "at_300_k_w_per_m_k": 0.805, "along_x_y_and_z_at_300_k_w_per_m_k": [0.745, 0.85, 0.819], "by_temperature_w_per_m_k": {"100 K": 0.374, "150 K": 0.529, "200 K": 0.65, "250 K": 0.74, "300 K": 0.805, "400 K": 0.888, "500 K": 0.934, "600 K": 0.963}}, "dielectric_response": {"method": "Perturbation theory in r²SCAN+rVV10 by our DFT code, on a shifted 2×2×2 mesh, with the ions' part from the harmonic modes at Γ. One soft mode can dominate that part in a cell.", "known_error": "These weren't themselves checked against measurements. In 356 oxide cells both constants were a median 2% above those of a method in VASP, whose static constant erred by about 25% against measured oxides. That one was 1.6 to 1.8 times too high for five of nine films with much La or Zr, and only 0.4 to 0.6 of the four highest measured constants, those of Nb₂O₅, SrTa₂O₆, LaLuO₃ and a bismuth borate.", "electronic_dielectric_constant": 3.97, "static_dielectric_constant": 17.7, "mean_born_charges_e": {"Al": 2.99, "Hf": 4.76, "La": 4.24, "O": -2.36, "Zr": 4.84}}, "run_times": ["r²SCAN+rVV10 relaxation, perturbation theory with a field and Allen–Feldman sums in our DFT code (103 atoms): 715 s on 16 vCPUs (AMD EPYC)."]}